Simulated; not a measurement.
{"formula": "Ag2GeTe3", "space_group": "Imm2", "property": "Bader charges", "method": {"name": "r²SCAN+rVV10, with Bader's analysis of the density", "program": "our DFT code", "known_error": "In our tests on over 100 crystals, our DFT code's and VASP's mean charges of an element differed by 0.01 e in the median, and by about 0.3 e at most, in perchlorates, where our DFT code's match a calculation with all the electrons."}, "notes": ["A Bader charge is not an oxidation state: in a salt it's usually smaller, and in an alloy it also counts how the atoms share the space.", "Our own script averages the atoms' charges, and gives any maximum of the density on a bond between two like atoms of a non-metal or metalloid to those atoms.", "Electrons between the atoms, as in an electride, count as an atom's unless the density has a maximum there.", "The values leave out spin–orbit coupling.", "The remaining notes are on the crystal's structure and ground state.", "r²SCAN+rVV10 puts Cu's and Ag's filled d levels too high, so such a compound's gap is typically 0.6 to 1.1 eV too narrow, and can close."], "caution": "The crystal's structure or ground state is in some doubt; see the notes after the results.", "values": {"mean_charges_e": {"Ag": 0.12, "Ge": 0.44, "Te": -0.23}, "mean_basin_volumes_Å3": {"Ag": 24.9, "Ge": 21.8, "Te": 37.7}}, "structure": {"cell": {"a": 4.441, "b": 13.141, "c": 6.329}, "sites": [["Ag", "4d", 0, 0.3372, 0], ["Ge", "2a", 0, 0, 0.0272], ["Te", "2b", 0, 0.5, 0.2775], ["Te", "4d", 0, 0.1644, 0.2483]], "relaxed_in": "r²SCAN+rVV10", "starting_structure": "a calculated one, made by putting other elements into a structure from the Materials Project or the Crystallography Open Database and relaxing it with the learned potential PET-OMat"}, "ground_state": {"method": "r²SCAN+rVV10", "program": "our DFT code", "energy_above_hull_meV_per_atom": 21, "magnetic_order": "none"}, "notes_on_the_results": {"notes": ["The remaining notes are on the crystal's structure and ground state.", "Another structure of this formula, one from our own calculations in space group Cc, lies 8 meV per atom below the crystal."]}, "run_times": {"this_property": ["Our DFT code, r²SCAN+rVV10 single point with Bader charges (6 atoms, 480 k-points): 36 s on 4 vCPUs (AMD EPYC)."]}}